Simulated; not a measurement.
{"subject": "A step of wet etching: the Ge–H bond of GeH₂(GeH₃)–H, attacked in water by F⁻, with 3 further water molecules", "context": "The cluster is a free molecule that stands for one site of germanium, with no lattice to hold it. The etchant is met in ammonium fluoride and buffered HF. Clusters and etchants are crossed systematically, so this needn't be a workable etch, and one step's rate isn't a film's etch rate.", "cluster_smiles": "[GeH3][GeH2:1][H:2]", "etchant_smiles": "[F-:3]", "numbered_atoms": "1 is the centre, 2 leaves it, and 3 or an atom like it attacks. Protons on N, O, S and halogens are free to move, so the names are of the starting forms.", "total_charge": -1, "method": {"search": "A learned potential (OrbMol-v2), with a correction for the solvent that we fitted to DFT, searched at random for the complexes, intermediates and saddles, with protons passing directly or by way of the other molecules. It kept only paths on which the named etchant breaks the named bond, though a water may bind the centre too, and which leave the cluster's other bonds whole. So an attack by another of the molecules, on another bond or on a capping group may be faster. Most of that search ran on a quicker network that we taught to copy the potential, which then refined the lowest. All structures are closed shells, so no path by way of radicals, or of the solid's own electrons and holes, was searched.", "structures_and_vibrations": "B3LYP-D4 in PySCF, in a C-PCM continuum of water with SMD's radii (but at least 2 Å for metals), then converged the lowest candidates, followed each saddle downhill to both its ends by relaxations in short steps, and gave the vibrations, by differences of its forces. Its basis is def2-SVP on H to F, and def2-TZVP on heavier atoms without the main groups' f functions, with diffuse functions on N, chalcogens and halogens. Every structure, vibration and energy here is from DFT or beyond. ", "energies": "Final energies are single points by PySCF, in the def2-TZVPD basis with density fitting, in SMD's continuum of water at 25 °C, with SMD18's radii for Br and I and at least 2 Å for each metal. Elements past Kr have def2's scalar-relativistic core potentials, and there is no other relativity, no spin–orbit coupling and no counterpoise correction. The second continuum is C-PCM, with 1.2 times the van der Waals radii (1.32 Å for H, and at least 2.4 Å for metals) and no surface tensions. The values in a vacuum are on the same structures. There most ions with two or more negative charges don't bind their last electrons, which only the basis holds in. CCSD(T) is a composite estimate of its basis limit in a vacuum, with ωB97M-V's solvation energy added: Hartree–Fock in quadruple zeta, MP2's correlation extrapolated from triple and quadruple zeta (both by PySCF), and Psi4's DLPNO-CCSD(T) less its local MP2 in triple zeta, with its normal cut-offs, but for a tight one on pairs and looser ones on triples. The bases are jun-cc-pV(n+d)Z for H, B to F and Al to Cl, cc-pwCVnZ for the d block, and aug-cc-pwCVnZ less its highest diffuse shell for the heavier p block, with core potentials from Cu on. The d block's outer cores and the heavier p block's d shells are correlated, and other cores are frozen. On 14 small reactions of ours, the local approximation was 0.014 eV (0.6% of their mean size) from canonical CCSD(T) on average, and at most 0.04 eV (3%), and bound every complex a little too weakly.", "charges_and_bond_orders": "Charges, Wiberg's bond orders (both in intrinsic atomic orbitals) and frontier levels are ωB97M-V's in SMD. Atoms are numbered by their lines in that point's own structure, and angles are in degrees.", "free_energies": "A free energy adds to each method's energy the zero-point and thermal terms of a rigid rotor and harmonic oscillator, with Grimme's free-rotor entropy for soft modes, at 1 mol/L. Each state is the lowest arrangement that was found for it, with no symmetry number or entropy of conformers, so values are for one bond. Changes of conformer and of hydrogen bonds, the moves of protons away from an intermediate's centre or within the reactants' and products' complexes, and a metal's uptake of water are all taken to be fast.", "barriers_and_rates": "The barrier is the largest rise in free energy along the path, from the separate reactants, their complex, or any intermediate that is reached before that rise's top. B3LYP-D4, with estimated thermal terms, judges which minima off the path are so reached. But where such a minimum seemed deep enough to raise the barrier, and its way in lay within about 30 kJ/mol of that top, ωB97M-V at 25 °C settles it for all methods. Every method's barrier is along the path that is lowest by ωB97M-V, which needn't be its own lowest. Rates are Eyring's, with no tunnelling or recrossing. The continuum is that of pure water at 25 °C at every temperature, which is a rough stand-in for a hot or concentrated bath, and its own entropy is counted in the energy. Bringing molecules together costs a gas's entropy here, so a barrier from the separate reactants probably grows too fast with temperature, by roughly 15 kJ/mol in 100 K, and these rates give no reliable activation energy."}, "known_errors": "These calculations missed their check against measurements, in every method. On 31 measured rates of molecules in water, ωB97M-V's barriers are 13 kJ/mol (17%) off on average, which is over a hundredfold in rate. It orders 49 of 53 clearly different pairs of molecules' rates rightly, but its differences are about as far off as the measured ones are large. Against 19 etch rates of Si, Ge and their compounds, each taken as one site's barrier, it's 27 kJ/mol (30%) off, and orders only 16 of 21 clear pairs rightly, so it doesn't predict selectivities. Its 22 activation energies are 30 kJ/mol (51%) too low on average. No molecule tested an oxidation, fluoride's attack on Si, or any bond of Si or Ge but Si–O, and nothing tested HfO₂, ZrO₂, a low-k film or any III–V compound but AlN. For bonds of Ge, ωB97M-V rightly makes SiGe slower than Si in TMAH, but with a barrier 40 kJ/mol (46%) too high. That of Ge in H₂O₂ is 57 (83%) too high, which wrongly makes it slower than Si there, though it really etches far faster. In our own tests, three new searches in place of the one, with an earlier and less thorough way of following them up, moved 102 barriers by 4 kJ/mol (6%) on average, 13 of them by over 10, and by at most 26. Converging and vibrating the structures again in a triple-zeta basis on every atom moved 21 smaller cases' barriers by 1.2 kJ/mol (1.4%) on average, and by at most 4. The forces leave out the grid's response. Adding it, on a finer grid, moved 34 structures' free energies by 0.3 kJ/mol on average (0.4% of a typical barrier), and by at most 3.", "separate_reactants": {"about": "The zero of every level is the cluster alone at 1 mol/L, and the etchant together with its waters at 1 mol/L, each in the continuum.", "cluster": {"centre": "Ge2", "centre's_charge": 0.27, "centre's_neighbours": [{"atoms": "Ge2–H6", "group": "H, which leaves", "length_ang": 1.543, "bond_order": 0.97, "charge": -0.09}, {"atoms": "Ge2–Ge1", "group": "GeH₃", "length_ang": 2.433, "bond_order": 1.0, "charge": 0.27, "angle_from_the_leaving_atom": 111}, {"atoms": "Ge2–H7", "group": "H", "length_ang": 1.543, "bond_order": 0.97, "charge": -0.09, "angle_from_the_leaving_atom": 108}, {"atoms": "Ge2–H8", "group": "H", "length_ang": 1.543, "bond_order": 0.97, "charge": -0.09, "angle_from_the_leaving_atom": 108}], "highest_filled_eV": -9.832, "lowest_empty_eV": 1.434}, "etchant_with_its_waters": {"molecules": "F⁻ + 3 H₂O", "highest_filled_eV": -11.043, "imaginary_modes_counted_as_real_per_cm": ["44i"]}}, "mechanism": "direct: no adduct of the new group was found to lie on the path", "lowest_path_found": [{"point": "the reactants' complex", "molecules": "Ge₂H₆ + F⁻ + 3 H₂O", "free_energy_at_25_C_kJ_per_mol": {"ωB97M-V": 33.1, "PBE0-D3(BJ)": 32.4, "r²SCAN-D4": 32.3, "LC-ωPBE-D3(BJ)": 33.1, "CCSD(T)": 34.8, "ωB97M-V in C-PCM": 44.5}, "energy_without_thermal_terms_by_ωB97M-V_kJ_per_mol": -20.7, "centre": "Ge2", "centre's_charge": 0.26, "centre's_neighbours": [{"atoms": "Ge2–H3", "group": "H, which leaves", "length_ang": 1.541, "bond_order": 0.97, "charge": -0.09}, {"atoms": "Ge2–Ge1", "group": "GeH₃", "length_ang": 2.433, "bond_order": 1.0, "charge": 0.26, "angle_from_the_leaving_atom": 111}, {"atoms": "Ge2–H11", "group": "H", "length_ang": 1.544, "bond_order": 0.97, "charge": -0.09, "angle_from_the_leaving_atom": 108}, {"atoms": "Ge2–H12", "group": "H", "length_ang": 1.542, "bond_order": 0.96, "charge": -0.09, "angle_from_the_leaving_atom": 108}], "imaginary_modes_counted_as_real_per_cm": ["31i"]}, {"point": "saddle 1", "what": "Between the two ends of its descents, Ge2–F4 forms, Ge2–H3 breaks and H16 moves from O6 to H3.", "unstable_mode_per_cm": "585i", "that_mode_mostly_changes": ["O6–H16", "H3–H16"], "free_energy_at_25_C_kJ_per_mol": {"ωB97M-V": 175.7, "PBE0-D3(BJ)": 166.9, "r²SCAN-D4": 157.3, "LC-ωPBE-D3(BJ)": 180.3, "CCSD(T)": 191.7, "ωB97M-V in C-PCM": 174.5}, "energy_without_thermal_terms_by_ωB97M-V_kJ_per_mol": 122.9, "centre": "Ge2", "centre's_charge": 0.65, "centre's_neighbours": [{"atoms": "Ge2–H3", "group": "H₂, which leaves", "length_ang": 2.088, "bond_order": 0.22, "charge": -0.24}, {"atoms": "Ge2–Ge1", "group": "GeH₃", "length_ang": 2.433, "bond_order": 0.97, "charge": 0.27, "angle_from_the_leaving_atom": 85}, {"atoms": "Ge2–F4", "group": "F", "length_ang": 1.894, "bond_order": 0.46, "charge": -0.68, "hydrogen_bonds_accepted": 0, "angle_from_the_leaving_atom": 176}, {"atoms": "Ge2–H11", "group": "H", "length_ang": 1.538, "bond_order": 0.93, "charge": -0.1, "angle_from_the_leaving_atom": 80}, {"atoms": "Ge2–H12", "group": "H", "length_ang": 1.535, "bond_order": 0.94, "charge": -0.1, "angle_from_the_leaving_atom": 84}], "other_changing_bonds": [{"atoms": "H3–H16", "length_ang": 0.925, "bond_order": 0.58}, {"atoms": "O6–H16", "length_ang": 1.379, "bond_order": 0.3}]}, {"point": "the products' complex", "molecules": "Ge₂H₆OF⁻ + H₂ + 2 H₂O", "free_energy_at_25_C_kJ_per_mol": {"ωB97M-V": 53.5, "PBE0-D3(BJ)": 64.3, "r²SCAN-D4": 51.8, "LC-ωPBE-D3(BJ)": 61.7, "CCSD(T)": 67.1, "ωB97M-V in C-PCM": 51.8}, "energy_without_thermal_terms_by_ωB97M-V_kJ_per_mol": 14.9, "centre": "Ge2", "centre's_charge": 0.71, "centre's_neighbours": [{"atoms": "Ge2–H3", "group": "H₂, which leaves", "length_ang": 4.337, "bond_order": 0, "charge": 0.01}, {"atoms": "Ge2–Ge1", "group": "GeH₃", "length_ang": 2.431, "bond_order": 0.96, "charge": 0.23}, {"atoms": "Ge2–F4", "group": "F", "length_ang": 2.171, "bond_order": 0.25, "charge": -0.71, "hydrogen_bonds_accepted": 1}, {"atoms": "Ge2–O7", "group": "OH", "length_ang": 1.952, "bond_order": 0.54, "charge": -0.91, "hydrogen_bonds_accepted": 1}, {"atoms": "Ge2–H11", "group": "H", "length_ang": 1.54, "bond_order": 0.93, "charge": -0.11}, {"atoms": "Ge2–H12", "group": "H", "length_ang": 1.536, "bond_order": 0.93, "charge": -0.12}], "imaginary_modes_counted_as_real_per_cm": ["43i"]}], "barrier": {"at_25_C_kJ_per_mol": {"ωB97M-V": 175.7, "PBE0-D3(BJ)": 166.9, "r²SCAN-D4": 157.3, "LC-ωPBE-D3(BJ)": 180.3, "CCSD(T)": 191.7, "ωB97M-V in C-PCM": 174.5}, "range_over_the_methods_kJ_per_mol": 34.4, "that_range_as_percent_of_ωB97M-V's_barrier": 20, "by_ωB97M-V_it_runs": "from the separate reactants to saddle 1", "its_parts_by_ωB97M-V_kJ_per_mol": {"energy_in_a_vacuum": 75.5, "the_continuum": 47.4, "zero_point_energy": -0.6, "thermal_enthalpy": -1.7, "minus_T_times_entropy": 55.2}, "the_same_rise_by_the_structures'_B3LYP-D4_kJ_per_mol": 173.4}, "rates": [{"celsius": 25, "barrier_by_ωB97M-V_kJ_per_mol": 175.7, "log10_of_the_rate_per_second_with_1_mol_per_L_of_etchant": {"ωB97M-V": -18.0, "PBE0-D3(BJ)": -16.4, "r²SCAN-D4": -14.8, "LC-ωPBE-D3(BJ)": -18.8, "CCSD(T)": -20.8, "ωB97M-V in C-PCM": -17.8}, "log10_of_the_dilute_rate_constant_from_the_separate_reactants_by_ωB97M-V_L_per_mol_s": -18.0}, {"celsius": 80, "barrier_by_ωB97M-V_kJ_per_mol": 185.8, "log10_of_the_rate_per_second_with_1_mol_per_L_of_etchant": {"ωB97M-V": -14.6, "PBE0-D3(BJ)": -13.3, "r²SCAN-D4": -11.9, "LC-ωPBE-D3(BJ)": -15.3, "CCSD(T)": -17.0, "ωB97M-V in C-PCM": -14.4}}], "net_reaction": {"about": "That bond's reaction with the neutral reagent, between separate molecules in the continuum with no explicit water, each at 1 mol/L but for water, which is pure. Against eight measured equilibria, ωB97M-V's net reactions are 28 kJ/mol (109%) too favourable for the four in which HF replaces a borate's OH, and 6 (47%) off on average for the rest. Against the NBS tables (Wagman et al., J. Phys. Chem. Ref. Data 11, Suppl. 2, 1982), ωB97M-V in SMD hydrates a lone HF 14 kJ/mol (43%) too weakly, and a water 4 kJ/mol (16%) too strongly, which by itself makes the side with HF too high.", "smiles": "F + [GeH3][GeH3] >> [F][GeH2][GeH3] + [H][H]", "free_energy_at_25_C_kJ_per_mol": {"ωB97M-V": -30.1, "PBE0-D3(BJ)": -21.7, "r²SCAN-D4": -34.0, "LC-ωPBE-D3(BJ)": -25.3, "CCSD(T)": -22.3, "ωB97M-V in C-PCM": -27.6}, "energy_without_thermal_terms_by_ωB97M-V_kJ_per_mol": -24.3}, "other_saddles_or_held_points": {"about": "These are the structures' own B3LYP-D4 energies, with no thermal terms, above the reactants' complex. None is on the paths above.", "list": [{"between": ["the products' complex", "an intermediate with the bond broken and a new group on the centre"], "is_a_saddle": true, "energy_kJ_per_mol": 150.8, "changing_bonds_ang": ["H–H 1.13", "O–H 1.14"]}, {"between": ["the reactants' complex", "an intermediate with the bond broken and a new group on the centre"], "is_a_saddle": false, "energy_kJ_per_mol": 155.4, "changing_bonds_ang": ["Ge–H 3.51"]}, {"between": ["an intermediate with the bond broken and a new group on the centre", "an intermediate with the bond broken and a new group on the centre"], "is_a_saddle": false, "energy_kJ_per_mol": 155.8, "changing_bonds_ang": ["Ge–O 3.46"]}, {"between": ["the products' complex", "an intermediate with the bond broken and a new group on the centre"], "is_a_saddle": true, "energy_kJ_per_mol": 161.4, "changing_bonds_ang": ["H–H 1.04", "O–H 1.22"]}]}, "starts_in_the_search": 9831, "series": ["Ge–H, with H or GeH₃ on the centre, in which what changes is the number of GeH₃ groups on the centre", "Ge(GeH₃)–H, with H or OH on the centre, in which what changes is the number of OH groups on the centre", "Ge(GeH₃)–H, with H or F on the centre, in which what changes is the number of F groups on the centre", "GeH₂(GeH₃)–H with each etchant"], "structures_ang": {"the separate cluster": ["Ge -0.333 -0.964 0.664", "Ge 0.333 0.964 -0.664", "H 0.904 -1.778 1.098", "H -1.261 -1.890 -0.148", "H -1.086 -0.516 1.933", "H -0.903 1.782 -1.091", "H 1.267 1.886 0.146", "H 1.079 0.516 -1.937"], "the reactants' complex": ["Ge 0.322 -2.266 0.989", "Ge -0.118 -0.032 1.846", "H -1.522 0.454 1.437", "F -0.188 1.228 -2.040", "O -0.308 3.248 -0.420", "O 2.067 0.084 -1.462", "O -2.165 -0.408 -1.710", "H -0.076 -2.387 -0.496", "H -0.481 -3.314 1.789", "H 1.821 -2.609 1.116", "H -0.034 -0.031 3.387", "H 0.922 0.976 1.315", "H -0.061 2.878 0.441", "H -1.394 0.216 -1.830", "H 2.104 0.089 -0.495", "H 1.196 0.521 -1.679", "H -0.265 2.467 -1.042", "H -1.819 -1.114 -1.146"], "saddle 1": ["Ge -1.340 1.195 0.647", "Ge 0.376 1.964 -0.897", "H 1.628 0.607 0.077", "F -0.642 3.277 -1.808", "O -0.617 -1.927 -1.949", "O 1.146 -1.645 0.017", "O 0.063 -2.034 2.409", "H -2.496 2.215 0.692", "H -0.754 1.040 2.064", "H -1.901 -0.166 0.193", "H 1.473 2.919 -0.399", "H 0.726 1.134 -2.140", "H -1.301 -1.284 -1.711", "H 0.068 -1.836 -1.219", "H 2.003 -2.077 -0.118", "H 1.440 -0.298 0.038", "H 0.491 -1.901 1.508", "H -0.364 -1.184 2.596"], "the products' complex": ["Ge -1.680 -0.136 -0.528", "Ge 0.246 -1.445 0.171", "H 1.609 2.648 -0.273", "F 0.614 -1.585 -1.964", "O -0.222 1.299 2.725", "O 1.628 0.623 -2.867", "O 0.037 -1.306 2.107", "H -2.556 0.300 0.671", "H -2.575 -0.947 -1.492", "H -1.238 1.142 -1.272", "H 0.174 -2.982 0.100", "H 1.638 -0.799 0.219", "H 1.319 1.996 -0.008", "H -0.776 -1.750 2.391", "H 1.616 1.222 -2.106", "H 1.235 -0.227 -2.520", "H -0.927 1.617 2.142", "H -0.141 0.329 2.505"]}, "run_times": ["search by a learned potential (OrbMol-v2) plus a model of solvation, 2 runs (10 to 18 atoms): 170 to 1,030 s each on 16 vCPUs (AMD EPYC, Intel Xeon).", "convergence of saddles, with the descents to their ends, by B3LYP-D4 in C-PCM water, in PySCF, 7 runs (18 atoms): 267 to 756 s each on 8 vCPUs (AMD EPYC, Intel Xeon).", "relaxation of the lowest candidates by B3LYP-D4 in C-PCM water, in PySCF, 2 runs (18 atoms): 189 to 224 s each on 8 vCPUs (AMD EPYC, Intel Xeon).", "vibrations by B3LYP-D4 in C-PCM water, in PySCF, 3 runs (18 atoms): 223 to 286 s each on 16 vCPUs (AMD EPYC).", "search by a learned potential (OrbMol-v2) plus a model of solvation, 4 runs (2 to 8 atoms): 11 to 151 s each on 4 vCPUs (AMD EPYC).", "relaxation of the lowest candidates by B3LYP-D4 in C-PCM water, in PySCF, 5 runs (2 to 10 atoms): 12 to 149 s each on 4 vCPUs (AMD EPYC, Intel Xeon).", "vibrations by B3LYP-D4 in C-PCM water, in PySCF, 5 runs (2 to 10 atoms): 4 to 75 s each on 4 vCPUs (AMD EPYC, Intel Xeon).", "def2-TZVPD single points in PySCF, in four functionals in SMD water, and in ωB97M-V also in C-PCM and a vacuum, 8 runs (2 to 18 atoms): 5 to 338 s each on 4 vCPUs (AMD EPYC, Intel Xeon)."]}